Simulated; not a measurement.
{"formula": "C8H4KNO2", "space_group": "P2_1/c", "property": "effective masses", "method": {"name": "r²SCAN+rVV10 without spin–orbit coupling or phonons, as the bare bands' conductivity masses, averaged over each edge's carriers at 300 K", "program": "The DFT code and BoltzTraP2 26.3.1"}, "notes": ["A carrier's mass is the harmonic mean over directions.", "The distance to the next band is the least at one k-point, among the states within 0.1 eV of the edge.", "Values are capped at 50 mₑ. A heavier mass is only rough, and the interpolation's noise can make it far too light.", "The remaining notes are on the crystal's structure and ground state.", "The gap in r²SCAN+rVV10 is typically 20 to 30% too narrow, by our tests."], "caution": "Some of these results are doubtful; see the notes after them.", "values": {"electron_mass_mₑ": 6.3, "electron_masses_by_direction_mₑ": {"along a": 2.7, "along b": 12, "normal to the ab plane": "over 50"}, "electron_mass_within_layers_mₑ": 5.1, "electron_density_of_states_mass_mₑ": 6.6, "effective_density_of_conduction_states_at_300_K_per_cm3": 4.2e+20, "conduction_bottom_at": "Γ", "distance_to_the_next_conduction_band_eV": 0.0, "hole_mass_mₑ": 7.1, "hole_masses_by_direction_mₑ": {"at 2° from a": 3.1, "along b": 12, "at 2° from the normal to the ab plane": 48}, "hole_mass_within_layers_mₑ": 5.9, "hole_density_of_states_mass_mₑ": 7.0, "effective_density_of_valence_states_at_300_K_per_cm3": 4.6e+20, "valence_top_at": "Γ", "distance_to_the_next_valence_band_eV": 0.0}, "structure": {"cell": {"a": 3.732, "b": 26.897, "c": 7.407, "beta": 106.25}, "sites": [["K", "4e", 0.2475, 0.03, 0.2421], ["C", "4e", 0.0819, 0.0723, 0.6488], ["C", "4e", 0.1265, 0.1555, 0.4707], ["C", "4e", 0.2139, 0.1235, 0.6224], ["C", "4e", 0.2923, 0.2026, 0.4987], ["C", "4e", 0.3759, 0.6831, 0.6771], ["C", "4e", 0.4582, 0.1368, 0.7942], ["C", "4e", 0.4786, 0.0927, 0.9203], ["C", "4e", 0.465, 0.7162, 0.8287], ["O", "4e", 0.1516, 0.5487, 0.9725], ["O", "4e", 0.3297, 0.5906, 0.4141], ["N", "4e", 0.2514, 0.0555, 0.8266], ["H", "4e", 0.0635, 0.6447, 0.1632], ["H", "4e", 0.2334, 0.2293, 0.3846], ["H", "4e", 0.1826, 0.6932, 0.5432], ["H", "4e", 0.3429, 0.753, 0.8127]], "relaxed_in": "r²SCAN+rVV10", "starting_structure": "a measured one from the Crystallography Open Database"}, "ground_state": {"method": "r²SCAN+rVV10", "program": "dft", "energy_above_hull_meV_per_atom": 187, "magnetic_order": "none"}, "notes_on_the_results": {"notes": ["Electrons, whose edge lies at Γ: 2.66 mₑ along a, 11.7 along b and 56 normal to the ab plane, with a harmonic mean of 6.26. Within the layers the mass runs from 2.66 mₑ along a to 56 normal to the ab plane, with a harmonic mean of 5.09, or 5.06 with the heavier counted as 50. Their density-of-states mass, with all bands and valleys, is 6.57 mₑ. At the edge's own wavevector, the next band lies 0.04 eV higher. Among the states within 0.1 eV of the edge, that vertical distance falls to zero.", "The remaining notes are on the crystal's structure and ground state.", "Its volume ends 5% smaller than in the measured structure from which it began. The calculation leaves out thermal and zero-point expansion."], "on_the_method": {"known_error": "We have no test on bands as narrow as its electrons' and holes', whose masses depend strongly on the functional, and whose real carriers often hop as small polarons."}}, "run_times": {"this_property": ["r²SCAN+rVV10 single point with band energies, 6 runs (64 atoms, 18 k-points): from 9 s (bands at 2 k-points) to 73 s (bands at 320 k-points) on 16 vCPUs (AMD EPYC), summing to 3.6 min.", "BoltzTraP2, band interpolation and Boltzmann transport (64 atoms, 14 bands, 147 irreducible k-points): 6 s on 4 vCPUs (AMD EPYC).", "Together these used 58 vCPU-minutes."]}}